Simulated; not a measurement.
{"formula": "ZnAl2O4", "space_group": "Fd-3m", "property": "the thermal expansion, the Grüneisen parameter, and the volume and bulk modulus when warm", "method": {"name": "quasi-harmonic phonons, starting from the crystal as relaxed in r²SCAN", "program": "The DFT code; the learned potential PET-OMAD; the learned potential PET-MAD; the learned potential PET-OMat", "settings": {"functional": "PBEsol", "axes": false}, "run_in": "PBEsol", "by_quantity": ["bulk modulus: PBEsol, Reuss's bound at 300 K, on the crystal relaxed again in that", "Grüneisen parameter, linear thermal expansion: PBEsol, quasi-harmonic to first order, at 300 K, on the crystal relaxed again in that", "heat capacity: PBEsol, quasi-harmonic to first order, at constant pressure, with the electrons' part, if any, at 300 K, on the crystal relaxed again in that", "mean linear thermal expansion: PBEsol, quasi-harmonic to first order, on the crystal relaxed again in that"], "in_general": "Phonons at a few wavevectors are calculated with the crystal pulled and pushed, after relaxing it in the chosen functional. Grüneisen's relation gives the expansion, at the volume of 0 K. Further anharmonicity and magnetic disorder are left out. For 50 simple crystals at 300 K, PBEsol and r²SCAN were typically 5–10% off measurement, and one time in ten a quarter off (Adachi, 2009; Corruccini and Gniewek, 1961; others). The DFT code gives the forces and stresses. Our own scripts take the compliance and the phonons by finite differences, and sum over the modes. Learned potentials, on structures that they relaxed, usually guide the choice of wavevectors and swelling.", "caveats": ["Learned potentials only chose its wavevectors and screened its stability.", "This first-order formula was chosen here over the full quasi-harmonic one because it matched measured expansions better, and this crystal may have been among those compared."]}, "caution": "Some of these results are doubtful; see the notes after them.", "structure": {"origin_choice": 2, "cell": {"a": 8.079}, "sites": [["Zn", "8a", 0.125, 0.125, 0.125], ["Al", "16d", 0.5, 0.5, 0.5], ["O", "32e", 0.2641, 0.2641, 0.2641]], "relaxed_in": "r²SCAN", "starting_structure": "a measured one from the Crystallography Open Database"}, "values": {"mean_linear_thermal_expansion_at_300_K_by_PBEsol_in_10⁻⁶/K": 6.1, "mean_linear_thermal_expansion_from_300_to_1000_K_by_PBEsol_in_10⁻⁶/K": 8.0, "mean_Grüneisen_parameter_at_300_K_by_PBEsol": 1.19, "thermal_pressure_coefficient_at_300_K_by_PBEsol_in_MPa/K": 3.57, "Reuss_bulk_modulus_at_300_K_by_PBEsol_in_GPa": "194.1 (and 202.1 at 0 K without vibrations)", "heat_capacity_at_constant_pressure_at_300_K_by_PBEsol_in_J/(K·mol_of_atoms)": 17.4, "volume_at_300_K_with_vibrations_by_PBEsol_in_Å³_per_atom": "9.57 (and 9.46 without them)", "mean_linear_thermal_expansion_at_300_K_in_the_full_quasi-harmonic_approximation_by_PBEsol_in_10⁻⁶/K": 6.2, "share_of_the_positive_part_of_the_expansion_at_300_K_that_modes_with_a_negative_Grüneisen_parameter_cancel_by_PBEsol_in_%": 0}, "notes_on_the_results": {"notes": ["Thermal expansion, quasi-harmonic to first order, in the DFT code with PBEsol, after relaxing the crystal again in that method, to 9.46 Å³ per atom. The phonons are frozen waves at one special wavevector, in a supercell of 28 atoms, with the crystal pulled and pushed by up to 0.8%. The wavevectors were chosen by the learned potentials PET-OMAD and PET-MAD, which give 6.1 and 6.4 × 10⁻⁶/K for the mean coefficient, on structures that the potentials relaxed and DFT didn't. In our tests such a set typically missed a denser one's mean coefficient by 1%, and one time in ten by 4%.", "At 300 K the mean linear coefficient is 6.1 × 10⁻⁶/K. The mean coefficient is 1.1 at 100 K, 4.1 at 200 K, 7.2 at 400 K, 7.8 at 500 K, 8.4 at 700 K, 8.8 at 1000 K and 8.9 at 1300 K, and averages 8.0 from 300 to 1000 K. The modes and the stiffness are kept as at 0 K, so a real crystal's coefficient usually rises further when hot.", "At 300 K the coefficient is the mean Grüneisen parameter, 1.19, times the heat capacity, 3.01 J/(K cm³), over three times the bulk modulus, 195.8 GPa by Reuss's bound, all at the volume that zero-point motion gives at 0 K. The first two multiply to the thermal pressure coefficient, by which the pressure rises at fixed volume: 3.57 MPa/K. The full quasi-harmonic approximation, which lets the crystal soften as it swells and here, as a simplification, takes each frequency as a straight line in the strain, gives 6.2 × 10⁻⁶/K, and in insulators tends to overshoot.", "The lowest third of the modes, at 242 cm⁻¹ on average and with 41% of their kinetic energy on Zn, have a Grüneisen parameter of 0.92, and add 2.0 × 10⁻⁶/K to the mean coefficient. For the middle third (444 cm⁻¹, 63% on O) those are 1.41 and 2.4, and for the highest (627 cm⁻¹, 83% on O) 1.36 and 1.7. In our test, a finer set of wavevectors typically moved such a parameter by under 0.1, but by up to 0.4, and a frequency by up to 6%. No mode at these wavevectors has a negative Grüneisen parameter.", "Zero-point motion changes the static crystal's volume by +0.91%, and warming to 300 K by a further +0.24%, which makes 9.57 Å³ per atom. That takes the bulk modulus from the static crystal's 202.1 GPa to 194.1. The heat capacity at 300 K is 17.3 J/(K·mol of atoms) at constant volume, and 17.4 at constant pressure.", "The calculated modes' frequencies follow, in cm⁻¹ at the volume of 0 K, with each one's Grüneisen parameter under an even pressure in brackets. At X: 2 × 149 (0.45), 2 × 160 (0.13), 2 × 187 (1.37), 2 × 220 (0.92), 2 × 307 (1.16), 2 × 328 (1.38), 2 × 346 (1.22), 2 × 369 (0.65), 2 × 391 (1.42), 2 × 425 (1.92), 2 × 435 (1.63), 2 × 485 (1.93), 2 × 487 (1.35), 2 × 517 (1.01), 2 × 527 (1.33), 2 × 592 (1.58), 2 × 594 (1.72), 2 × 615 (0.98), 2 × 637 (1.36), 2 × 690 (1.28), 2 × 738 (1.16).", "In DFT the crystal is stable at the wavevectors that were calculated, near the volume that zero-point motion gives it, and hasn't been tested elsewhere. It is stable throughout the zone in the learned potentials PET-OMAD, PET-MAD and PET-OMat, on structures that the potentials relaxed and DFT didn't. Left out are defects, melting and other changes of phase, and any anharmonicity beyond the modes' shift with strain."], "on_the_method": {"caveats": ["The wavevectors were chosen by the learned potentials PET-OMAD and PET-MAD, which give 6.1 and 6.4 × 10⁻⁶/K for the mean coefficient, on structures that the potentials relaxed and DFT didn't. In our tests such a set typically missed a denser one's mean coefficient by 1%, and one time in ten by 4%.", "For the middle third (444 cm⁻¹, 63% on O) those are 1.41 and 2.4, and for the highest (627 cm⁻¹, 83% on O) 1.36 and 1.7. In our test, a finer set of wavevectors typically moved such a parameter by under 0.1, but by up to 0.4, and a frequency by up to 6%."]}}, "run_times": {"this_calculation": ["PBEsol single point, 18 runs: from 1 s (14 atoms, 4×4×4 k-mesh) to 18 s (28 atoms, 36 k-points) on 4 vCPUs (AMD EPYC), summing to 2.2 min.", "PBEsol relaxation (14 atoms, 4×4×4 k-mesh, 5 steps): 12 s on 4 vCPUs (AMD EPYC).", "The learned potential PET-OMAD, relaxation, and quasi-harmonic phonons in supercells (14-atom unit cell): 60 s on 4 vCPUs (Intel Xeon).", "The learned potential PET-MAD, relaxation, and quasi-harmonic phonons in supercells (14-atom unit cell): 61 s on 4 vCPUs (Intel Xeon).", "The learned potential PET-OMat, relaxation, and quasi-harmonic phonons in supercells (14-atom unit cell): 62 s on 4 vCPUs (Intel Xeon).", "Together these used 22 vCPU-minutes."]}}